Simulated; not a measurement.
{"formula": "Sr2Pd2In", "space_group": "C2/c", "property": "surface energy and work function", "of": {"face": "(0 0 1)", "terminations": ["half a plane of In, with Sr at 0.83 Å beneath it as cut", "half a plane of In, with Sr at 0.83 Å beneath it as cut"]}, "method": {"name": "r²SCAN on a slab", "program": "dft", "known_error": "In our r²SCAN tests, work functions were 0.2 eV too low on average and up to 0.7 (37 faces of 16 crystals), and five elements' mean surface energies within 21% of measurement; compounds' are untested."}, "notes": ["The surface stress is rough: in our test on one face of a metal, it went from 0.8 to 1.9 N/m with the mesh and the thickness.", "The cut leaves half of one plane on each side, and a face that ends in a whole plane can have very different values.", "The cut breaks 12.6 Sr–In (3.56 to 3.64 Å), 12.6 Sr–Pd (3.25 to 3.30 Å), 9.5 Sr–Sr (3.86 to 3.89 Å) and 6.3 Pd–In (2.75 to 2.77 Å) bonds per nm², for the two new faces together.", "The slab's two sides end in the same planes, but their atoms may lie differently, so its energy and stress are their means, and any pair of numbers has one for each.", "The slab is bare and stoichiometric. A learned potential (PET-OMat) chose its cut and starting positions, from which r²SCAN relaxed it, with its middle held. A reconstruction may have been missed, and no other thickness was tried."], "caution": "The crystal's structure or ground state is in some doubt; see the notes after the results.", "structure": {"cell": {"a": 10.469, "b": 6.052, "c": 8.35, "beta": 103.7}, "sites": [["Sr", "8f", 0.1484, 0.1409, 0.1474], ["Pd", "8f", 0.1338, 0.3634, 0.503], ["In", "4e", 0, 0.6332, 0.25]], "relaxed_in": "r²SCAN", "starting_structure": "a measured one from the Crystallography Open Database", "slab": {"atoms": 40, "thickness_A": 16.2, "surface_cell": {"a": 6.05, "b": 10.48, "gamma": 90.1}}}, "values": {"mean_surface_energy_J_per_m2": 0.86, "work_function_eV": [2.91, 2.85], "mean_tensile_surface_stress_averaged_over_directions_N_per_m": 1.0, "outer_atoms_move_out_from_slab_middle_A": [{"In": -0.18}, {"In": -0.17}]}, "ground_state": {"method": "r²SCAN", "program": "dft", "energy_above_hull_meV_per_atom": 0, "magnetic_order": "none"}, "notes_on_the_results": {"notes": ["Another cut of this face gives 0.9 J/m², as the mean of its two sides.", "Another cut of this face gives 0.86 J/m².", "The remaining notes are on the crystal's structure and ground state.", "Learned potentials relaxed some other structures of this formula and put them higher, and DFT didn't calculate them, so one may still be lower."]}, "run_times": {"this_property": ["The learned potential PET-OMat, first guess at the structure, which DFT may not use (10 atoms): 15 s on 4 vCPUs (AMD EPYC).", "The learned potential PET-OMat, screening and relaxations of candidate slabs, 3 runs (at most 112 atoms): from 33 s (1 face) to 2.2 min (15 faces) on 16 vCPUs (Intel Xeon), summing to 3.9 min.", "r²SCAN relaxation in a fixed cell, 5 runs (cell with vacuum): from 37 s (30 atoms, 24 k-points, 4 steps) to 1.8 min (40 atoms, 24 k-points, 4 steps) on 16 vCPUs (AMD EPYC), summing to 6.0 min.", "r²SCAN single point, 10 runs: from 20 s (10 atoms, 648 k-points) to 2.4 min (40 atoms, 54 k-points, cell with vacuum) on 16 vCPUs (AMD EPYC), summing to 12 min.", "Together these used 5.8 vCPU-hours.", "These runs were for 5 cuts of its faces together."]}}